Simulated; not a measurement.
{"formula": "K5TcO4Cl2", "space_group": "Amm2", "property": "band gap", "method": {"name": "HSE06, without phonons or spin–orbit coupling", "program": "dft", "known_error": "In our one test on a magnet of a 4d or 5d metal HSE06's gap was about 2 eV wider than the measured one, and in 44 magnetic insulators of 3d metals it missed by 0.7 eV on average."}, "notes": ["Whether the gap is direct is judged in the zone of the magnetic cell, which is twice as large as the crystal's primitive cell and folds its bands.", "Excitations within a partly filled d shell can absorb light far below this gap.", "The remaining notes are on the crystal's structure and ground state.", "r²SCAN can choose the wrong magnetic order, or give one to a crystal that really has none."], "values": {"band_gap_eV": 2.79, "gap_type": "direct", "least_direct_gap_eV": 2.79}, "structure": {"cell": {"a": 8.341, "b": 9.937, "c": 6.604}, "sites": [["K", "2a", 0, 0, 0], ["K", "8f", 0.2931, 0.1837, 0.3918], ["Tc", "2b", 0.5, 0, 0.9017], ["O", "4c", 0.3245, 0, 0.068], ["O", "4e", 0.5, 0.1447, 0.7257], ["Cl", "4d", 0, 0.1976, 0.6561]], "relaxed_in": "r²SCAN", "starting_structure": "a calculated one from the Alexandria database"}, "ground_state": {"method": "r²SCAN", "program": "dft", "energy_above_hull_meV_per_atom": 35, "band_gap_eV": 1.62, "magnetic_order": "antiferromagnetic"}, "run_times": {"this_property": ["HSE06 single point with band energies (24 atoms, 16 k-points, bands at 3 k-points, spin-polarised): 44 s on 16 vCPUs (AMD EPYC)."]}}